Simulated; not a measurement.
{"series": "Ta in place of Rh at the grain boundaries of RhAl (CsCl type)", "what_changes": "the boundary", "about": "These values are gathered from the members' own records, and the series may have further members that aren't given here. A pair of members is compared in the methods that have both. The methods disagree on it if two put it in opposite orders, each by more than any stated margin, and it's otherwise too close to tell if one is within that margin. Signs are counted likewise. A percentage is null where the mean size is within the margin. Agreement between methods doesn't show that they're right.", "quantities": [{"quantity": "segregation energy, in eV: the guest's lowest form at the boundary less its lowest in the bulk, so negative where it's bound", "methods_and_checks": ["r²SCAN relaxations, from a learned potential's search, with the other methods as single points on those structures, scaled to their own lattices. They're at 0 K, with one guest in a small periodic cell. A guest is kept to its named sort of site, in the bulk too, though it may prefer another. In our tests on 6 cases in conducting compounds, twice the area moved the lowest segregation energy by 0.03 eV on average (3% of the mean size, and at most 0.05 eV), and the change in the work of separation by 0.02 eV on average (2% of the mean size, and at most 0.03 eV). Harder searches on other potentials found a form over 0.05 eV lower, in the bulk or at the boundary, in 1 of 20 random cases, and on the faces in 1 of 20. The wider cells were of NiAl, RuAl and TiN, the searches were in those, ZrN and TaN, and neither had a silicide or an antisite. Too few measurements could be compared to pass or fail our segregation energies in conducting compounds. Against the only one, a loosely measured free energy in NiAl, r²SCAN bound the guest too strongly, by 438% of the measured size."], "members": [{"member": "Σ3 (112)[1-10] symmetric tilt boundary", "r²SCAN": -1.19, "PBEsol": -1.21, "RPBE": -1.13}, {"member": "Σ5 (310)[001] symmetric tilt boundary", "r²SCAN": -1.99, "PBEsol": -1.95, "RPBE": -1.79}, {"member": "Σ3 (111)[1-10] symmetric tilt boundary", "r²SCAN": -1.73, "PBEsol": -1.74, "RPBE": -1.61}], "agreement": {"margin": 0.05, "all methods": {"on_each_member's_sign": {"agree": 3, "disagree": 0}, "on_each_pair's_order": {"agree": 3, "disagree": 0}}, "PBEsol against r²SCAN": {"on_each_member's_sign": {"agree": 3, "disagree": 0}, "on_each_pair's_order": {"agree": 3, "disagree": 0}, "mean_difference": 0.00333, "mean_absolute_difference_as_percent_of_the_mean_size": 1.4, "mean_absolute_difference_in_changes_between_members_as_percent_of_their_mean_size": 7.5}, "RPBE against r²SCAN": {"on_each_member's_sign": {"agree": 3, "disagree": 0}, "on_each_pair's_order": {"agree": 3, "disagree": 0}, "mean_difference": 0.127, "mean_absolute_difference_as_percent_of_the_mean_size": 7.7, "mean_absolute_difference_in_changes_between_members_as_percent_of_their_mean_size": 17.5}}}, {"quantity": "change in the ideal work of separation, in eV for each guest, when the boundary is parted into two free faces, with the guest in its lowest form on or just under either face", "methods_and_checks": ["r²SCAN relaxations, from a learned potential's search, with the other methods as single points on those structures, scaled to their own lattices. They're at 0 K, with one guest in a small periodic cell. A guest is kept to its named sort of site, in the bulk too, though it may prefer another. In our tests on 6 cases in conducting compounds, twice the area moved the lowest segregation energy by 0.03 eV on average (3% of the mean size, and at most 0.05 eV), and the change in the work of separation by 0.02 eV on average (2% of the mean size, and at most 0.03 eV). Harder searches on other potentials found a form over 0.05 eV lower, in the bulk or at the boundary, in 1 of 20 random cases, and on the faces in 1 of 20. The wider cells were of NiAl, RuAl and TiN, the searches were in those, ZrN and TaN, and neither had a silicide or an antisite. Too few measurements could be compared to pass or fail our changes to cohesion in conducting compounds. r²SCAN had the right sign for 0 of 2 guests that mechanical tests find to strengthen NiAl's boundaries, or for 2 of 2 with the guest left where the cut finds it. No other compound was checked."], "members": [{"member": "Σ3 (112)[1-10] symmetric tilt boundary", "r²SCAN": 0.14, "PBEsol": 0.11, "RPBE": 0.23}, {"member": "Σ5 (310)[001] symmetric tilt boundary", "r²SCAN": 0.57, "PBEsol": 0.5, "RPBE": 0.59}, {"member": "Σ3 (111)[1-10] symmetric tilt boundary", "note": "Relaxed again without the guest, the host of the form that the cut leaves ends in another form, 0.24 eV below the clean parted cell in r²SCAN. The guest's energies there count from that host. If it takes that form only once the guest has gone, they're too high by as much. So its faces are metastable, and the value of a guest that disturbs them is unsure by up to about 0.3 eV. ", "r²SCAN": -0.66, "PBEsol": -0.67, "RPBE": -0.59}], "agreement": {"margin": 0.05, "all methods": {"on_each_member's_sign": {"agree": 3, "disagree": 0}, "on_each_pair's_order": {"agree": 3, "disagree": 0}}, "PBEsol against r²SCAN": {"on_each_member's_sign": {"agree": 3, "disagree": 0}, "on_each_pair's_order": {"agree": 3, "disagree": 0}, "mean_difference": -0.0367, "mean_absolute_difference_as_percent_of_the_mean_size": 8.0, "mean_absolute_difference_in_changes_between_members_as_percent_of_their_mean_size": 4.9}, "RPBE against r²SCAN": {"on_each_member's_sign": {"agree": 3, "disagree": 0}, "on_each_pair's_order": {"agree": 3, "disagree": 0}, "mean_difference": 0.06, "mean_absolute_difference_as_percent_of_the_mean_size": 13.1, "mean_absolute_difference_in_changes_between_members_as_percent_of_their_mean_size": 5.7}}}]}